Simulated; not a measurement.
{"formula": "Sr2AgZn4Si3", "space_group": "P-4m2", "property": "plasma frequency and Fermi velocity", "method": {"name": "r²SCAN", "program": "The DFT code and BoltzTraP2 26.3.1", "known_error": "In our tests on 28 metals, its plasma frequencies missed the measured ones by 13% in the median and were mostly too high, most of all in the magnets Fe and FeSn, at 1.7 and 2.6 times the measured."}, "notes": ["BoltzTraP2 interpolated the bands from 693 irreducible k-points. The sums over the Fermi surface are at 300 K, without spin–orbit coupling. The plasma frequency is Drude's, unscreened. All electrons are taken to have one mean free path λ, which isn't calculated. Correlations that make electrons heavier are left out."], "structure": {"cell": {"a": 4.265, "c": 10.673}, "sites": [["Sr", "2g", 0, 0.5, 0.2566], ["Ag", "1a", 0, 0, 0], ["Zn", "1c", 0.5, 0.5, 0.5], ["Zn", "1d", 0, 0, 0.5], ["Zn", "2g", 0, 0.5, 0.8626], ["Si", "1b", 0.5, 0.5, 0], ["Si", "2g", 0, 0.5, 0.6318]], "relaxed_in": "r²SCAN", "starting_structure": "a calculated one from the Alexandria database"}, "values": {"plasma_frequency_eV": 4.29, "rms_fermi_velocity_1e5_m_per_s": 6.9, "resistivity_times_mean_free_path_1e-16_ohm_m2": 19.5, "lowest_plasma_frequency_eV": 2.78, "highest_plasma_frequency_eV": 4.87, "resistivity_times_mean_free_path_along_best_axis_1e-16_ohm_m2": 15.2, "resistivity_times_mean_free_path_along_worst_axis_1e-16_ohm_m2": 45.7}, "ground_state": {"method": "r²SCAN", "program": "dft", "energy_above_hull_meV_per_atom": 48, "magnetic_order": "none"}, "notes_on_the_results": {"notes": ["The plasma frequency is 4.87 eV in the ab plane and 2.78 along c, with a root mean square of 4.29. On their own k-mesh, these sums have 0.29 states per eV and atom at the Fermi level.", "The resistivity times λ is 15.2 × 10⁻¹⁶ Ω m² in the ab plane and 45.7 along c, with a harmonic mean of 19.5."]}, "run_times": {"this_property": ["r²SCAN single point with band energies (10 atoms, 256 k-points, bands at 50 k-points): 26 s on 4 vCPUs (AMD EPYC).", "r²SCAN single point with band energies, 6 runs (10 atoms, 256 k-points): from 13 s (bands at 112 k-points) to 24 s (bands at 693 k-points) on 16 vCPUs (AMD EPYC), summing to 1.8 min.", "BoltzTraP2, band interpolation and Boltzmann transport, 4 runs (10 atoms): from 4 s (4 bands, 50 irreducible k-points) to 7 s (5 bands, 693 irreducible k-points) on 4 vCPUs (AMD EPYC), summing to 23 s.", "Together these used 32 vCPU-minutes."]}}